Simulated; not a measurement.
{"formula": "CaLaPtAg", "space_group": "Amm2", "property": "Bader charges", "method": {"name": "r²SCAN, with Bader's analysis of the density", "program": "our DFT code", "known_error": "In our tests on over 100 crystals, our DFT code's and VASP's mean charges of an element differed by 0.01 e in the median, and by about 0.3 e at most, in perchlorates, where our DFT code's match a calculation with all the electrons."}, "notes": ["A Bader charge is not an oxidation state: in a salt it's usually smaller, and in an alloy it also counts how the atoms share the space.", "Our own script averages the atoms' charges, and gives any maximum of the density on a bond between two like atoms of a non-metal or metalloid to those atoms.", "Electrons between the atoms, as in an electride, count as an atom's unless the density has a maximum there.", "The values leave out spin–orbit coupling."], "structure": {"cell": {"a": 4.38, "b": 4.062, "c": 11.576}, "sites": [["Ca", "2a", 0, 0, 0], ["La", "2b", 0.5, 0, 0.2774], ["Pt", "2a", 0, 0, 0.731], ["Ag", "2b", 0.5, 0, 0.5635]], "relaxed_in": "r²SCAN", "starting_structure": "a calculated one from the Alexandria database"}, "values": {"mean_charges_e": {"Ca": 1.37, "La": 1.45, "Pt": -1.7, "Ag": -1.12}, "mean_basin_volumes_Å3": {"Ca": 14.9, "La": 23.6, "Pt": 33.2, "Ag": 31.2}}, "ground_state": {"method": "r²SCAN", "program": "our DFT code", "energy_above_hull_meV_per_atom": 40, "magnetic_order": "none"}, "run_times": {"this_property": ["Our DFT code, r²SCAN single point with Bader charges (4 atoms, 2,112 k-points): 46 s on 4 vCPUs (AMD EPYC)."]}}